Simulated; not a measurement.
{"formula": "Cs3GeAsSe5", "space_group": "P2_1/c", "property": "Bader charges", "method": {"name": "r²SCAN+rVV10, with Bader's analysis of the density", "program": "our DFT code", "known_error": "In our tests on over 100 crystals, our DFT code's and VASP's mean charges of an element differed by 0.01 e in the median, and by about 0.3 e at most, in perchlorates, where our DFT code's match a calculation with all the electrons."}, "notes": ["Sites are numbered by element in the order of the structure's list, and are given only where an element's atoms differ by 0.05 e or more.", "A Bader charge is not an oxidation state: in a salt it's usually smaller, and in an alloy it also counts how the atoms share the space.", "Our own script averages the atoms' charges, and gives any maximum of the density on a bond between two like atoms of a non-metal or metalloid to those atoms.", "The remaining notes are on the crystal's structure and ground state.", "The gap in r²SCAN+rVV10 is typically 20 to 30% too narrow, by our tests."], "values": {"mean_charges_e": {"Cs": 0.8, "Ge": 0.99, "As": 0.53, "Se": -0.78}, "charges_of_unlike_sites_e": {"Se1": -0.79, "Se2": -0.9, "Se3": -0.7, "Se4": -0.67, "Se5": -0.86}, "mean_basin_volumes_Å3": {"Cs": 39.0, "Ge": 15.8, "As": 22.9, "Se": 39.0}}, "structure": {"cell": {"a": 7.505, "b": 9.665, "c": 19.878, "beta": 103.14}, "sites": [["Cs", "4e", 0.0911, 0.1905, 0.4583], ["Cs", "4e", 0.1644, 0.0571, 0.2402], ["Cs", "4e", 0.3878, 0.7117, 0.4141], ["Ge", "4e", 0.4182, 0.71, 0.6281], ["As", "4e", 0.3316, 0.0459, 0.7024], ["Se", "4e", 0.0572, 0.1259, 0.6361], ["Se", "4e", 0.2378, 0.539, 0.5671], ["Se", "4e", 0.2829, 0.1149, 0.8183], ["Se", "4e", 0.2896, 0.7032, 0.223], ["Se", "4e", 0.4654, 0.5901, 0.0711]], "relaxed_in": "r²SCAN+rVV10", "starting_structure": "a calculated one from the Materials Project"}, "ground_state": {"method": "r²SCAN+rVV10", "program": "our DFT code", "energy_above_hull_meV_per_atom": 0, "magnetic_order": "none"}, "run_times": {"this_property": ["Our DFT code, r²SCAN+rVV10 single point with Bader charges (40 atoms, 30 k-points): 40 s on 16 vCPUs (AMD EPYC)."]}}